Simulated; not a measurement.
{"formula": "Au8GaGe2", "space_group": "P2/m", "property": "optical response and colour of a metal", "method": {"name": "r²SCAN", "program": "dft", "known_error": "In our tests on 21 metals, its reflectance near 633 nm missed the measured one by 4 percentage points in the median, but by 19 to 28 in copper, TiN and AuAl₂, and in an earlier test by 38 in VN."}, "notes": ["The spectrum is that of independent particles, without local fields or spin–orbit coupling. The free electrons' damping isn't calculated, but taken as 0.1 eV. The transitions between bands are smeared by 0.1 eV, and their lifetimes, which would smooth peaks and dips, are left out.", "A reflectance is a flat surface's at normal incidence, and the colour is that of its mirror reflection in daylight. They and ε are means over polarisations. The film is free-standing and has that mean ε, and the sunlight is AM1.5G. The sphere is far smaller than the wavelength, and a value for a range is a mean over photon energy.", "r²SCAN puts the filled d bands of Au too high, so any transitions from them begin too low, in a true metal by some tenths of an eV.", "The lowest plasmon is taken as the first energy at which ε₁ rises through zero with an ε₂ under 2, or under 5 if that zero is sharp. The strongest peak of energy loss can lie far higher. Over 8 eV ε₁ often grazes zero, so the plasmon can be many eV wide, and another zero could have counted. Its energy hasn't been tested against measurement."], "structure": {"cell": {"a": 6.121, "b": 4.163, "c": 8.261, "beta": 105.61}, "sites": [["Au", "2m", 0.0887, 0, 0.6746], ["Au", "2m", 0.4336, 0, 0.1697], ["Au", "2n", 0.2183, 0.5, 0.3074], ["Au", "2n", 0.2382, 0.5, 0.9381], ["Ga", "1a", 0, 0, 0], ["Ge", "2n", 0.3337, 0.5, 0.626]], "relaxed_in": "r²SCAN", "starting_structure": "a calculated one from the Alexandria database"}, "values": {"unscreened_plasma_energy_of_free_electrons_eV": 6.07, "least_unscreened_plasma_energy_over_polarisations_eV": 5.85, "polarisation_of_plasmon_and_onset": "none, as they are those of the mean ε", "lowest_plasmon_eV": 11.18, "interband_onset_eV": null, "reflectance_percent": {"450 nm": 64, "550 nm": 71, "633 nm": 75, "650 nm": 76}, "permittivity_at_633_nm": {"ε1": -19, "ε2": 17}, "interband_ε2": {"0.5 eV": 91, "0.75 eV": 69, "1 eV": 52, "1.25 eV": 41, "1.5 eV": 30, "2 eV": 16, "3 eV": 8.3, "5 eV": 5.4}, "plasmonic_quality_−ε1/ε2_at_633_nm": 1.1, "colour_CIELAB": {"L*": 88, "a*": 0, "b*": 6, "C*": 6}, "sunlight_absorbed_by_an_opaque_piece_percent": 26, "daylight_through_a_10_nm_film_percent": 25, "width_of_hyperbolic_range_eV": 0.0, "absorption_of_a_small_sphere_in_water_um2_per_um3": {"400 to 700 nm": 18, "700 to 1350 nm": 2.8}, "mean_interband_ε2_from_800_to_2500_nm": 54}, "ground_state": {"method": "r²SCAN", "program": "dft", "energy_above_hull_meV_per_atom": 68, "magnetic_order": "none"}, "notes_on_the_results": {"notes": ["The free electrons' plasma energy is 6.07 eV (6.3 along b, 6.1 along a and 5.8 perpendicular to the ab plane). With the transitions between bands, the lowest plasmon lies at 11.18 eV, where the mean ε₁ rises through zero and ε₂, with the free electrons' part, is 2.0.", "The mean ε₂ of the transitions between bands is already over 1 at 0.3 eV, the lowest energy that is looked at, so no onset is given. A clear window, in which it stays under 1 just above the plasmon, is looked for only where the plasmon lies under 5 eV.", "At 633 nm, depending on the polarisation, the reflectance runs from 72 to 79%, a contrast of 6 points by the unrounded values.", "The absorption of a small sphere of it in water has no strong, clear peak between 0.5 and 5 eV, but rises to 90 μm² per μm³ by 5 eV. The sphere's plasmon needs ε₁ near −3.5 and a small ε₂."]}, "run_times": {"this_property": ["r²SCAN single point with independent-particle optics (11 atoms, 280 k-points, 140-point k-mesh for the optics, 158 bands, k·p interpolation between the k-points): 50 s on 16 vCPUs (AMD EPYC)."]}}